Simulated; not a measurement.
{"material": "amorphous SiO₂/largely crystalline HfO₂ with an oxide layer of 75% Zr and 25% Na", "family": "dipole layers between amorphous silica and largely crystalline hafnia", "design": {"dopant": "Zr", "codopant": "Na", "share": 25}, "added_cations_1e14_per_cm2": {"Na": 1.81, "Zr": 5.44}, "method": "Learned potentials made this structure. NEP89 quenched the two films, and PET-MAD relaxed them, and then, with every mass set to 25 u, melted the middle of the stack at 5000 K, held it at 3200 K for 4.5 ps, cooled it to 1400 K in 9 ps and then to 100 K, and relaxed it. r²SCAN at 500 eV (PAW, Γ point, dipole correction) then relaxed it for up to 12 steps, towards 0.12 eV/Å. Atoms tagged 0 stayed where the potentials put them, and those tagged 2 moved as one body. The undoped stacks' and crystalline oxides' values were calculated beforehand in the DFT code, with the same PAW files. A threshold shift is the vacuum step of a blank, which is the same stack with a layer of HfO₂, less this stack's.", "check_against_measurements": "This method missed its check: for six elements, differences between mean shifts were 0.32 V off, where 0.25 was allowed and predicting no change gives 0.44. That supports a large change's direction, and not its size. The other quantities are unchecked. No measured shift was compared for Na. No measured shift was compared for Zr.", "limits": "There is no silicon channel, gate metal or fixed charge, and the layer was put at the interface by hand. The potentials have no explicit long-range electrostatics. PET-MAD's energies favour large dipoles more than r²SCAN's do, so it probably exaggerates differences between layers. The slab's free faces can set its gap. The melt's height is fixed by an assumed volume for each oxide, which the added thickness mostly repeats.", "note": "This is one small glass. Its step scatters from glass to glass by 0.6 to 1.2 V, depending on the layer, so only the mean of many is a prediction. A state's shares are as the DFT code divides it among the atoms, and another division would give other shares.", "zero_of_the_shifts": "The blank only adds HfO₂ to HfO₂, which should shift nothing, yet its vacuum step lies 0.26 ± 0.05 V from that of the stack with no layer, for an unknown cause. So the zero of these shifts is unsure by about that much, and those from the blank were mostly more negative than the measured ones.", "threshold_shift_of_all_cells_V": {"mean": -0.462, "standard_error": 0.076, "cells": 128, "mean_from_the_stack_with_no_layer": -0.198}, "r2SCAN": {"vacuum_step_hafnia_less_silica_eV": 1.619, "slab_gap_eV": 2.784, "highest_filled_state_shares": {"O": 0.96, "Si": 0.0, "Hf": 0.04, "Zr": 0.0, "Na": 0.0}, "lowest_empty_state_shares": {"O": 0.69, "Si": 0.29, "Hf": 0.0, "Zr": 0.0, "Na": 0.02}, "threshold_shift_V": -2.674, "largest_force_left_eV_per_angstrom": 0.107, "dopants": {"Na": {"effective_coordination_number": 4.48, "oxygen_bond_angstrom": 2.34, "share_of_its_oxygens_on_Si": 0.89, "share_of_its_oxygens_on_Hf": 0.22}, "Zr": {"effective_coordination_number": 4.91, "oxygen_bond_angstrom": 2.068, "share_of_its_oxygens_on_Si": 0.25, "share_of_its_oxygens_on_Hf": 0.71}}, "Si_O_Si_bridges": 44, "oxygens_on_one_Si": 8, "O_O_bonds": 0}, "structure_from_the_learned_potentials": {"cell_angstrom": [10.5, 10.5, 29.0], "elements": "O Si O O O Si Si Si Si O O Si O O Si O O Si O O O Si O O O O O Si Si Si O O O O O Si O Si O Si O O O Si Si O O O Si Si O O Si O Si O O O O O O Si O O Si O O O O O O Si Hf O O Hf O Hf O Hf O O Hf O Hf O O O O O Hf Hf Hf O O Hf O O O Hf O Hf O Hf O O O O Hf Hf Hf Hf O Hf O O O Hf O O O O O Hf O Hf O O O O Hf O O O O Hf O O O O O Hf O O Zr O O Zr Na O O O O Zr O O Zr O O O Na Zr Zr O O", "tags": "000101101000011110101101111000110100010111000001100111101000011001010111222211211122221111112221221122221111221112222112212122111112211121222211111111111111111111111", "positions_angstrom": [[9.705, 2.914, 5.285], [5.353, 4.503, 6.696], [2.316, 9.972, 5.81], [6.097, 3.743, 10.613], [0.91, 6.389, 7.626], [9.27, 7.661, 12.044], [7.573, 6.428, 14.487], [0.956, 6.766, 6.026], [1.77, 7.251, 11.608], [6.154, 0.969, 7.891], [7.594, 1.298, 5.723], [10.492, 2.656, 8.435], [0.578, 3.699, 7.34], [7.238, 8.735, 9.934], [4.901, 2.718, 11.019], [1.524, 7.336, 9.968], [2.055, 10.34, 10.549], [9.18, 1.547, 6.062], [5.187, 10.033, 10.054], [6.654, 5.392, 6.316], [0.951, 3.67, 11.729], [2.408, 10.024, 12.217], [1.204, 1.643, 8.813], [1.07, 10.226, 13.073], [8.356, 7.034, 13.16], [6.256, 9.558, 12.42], [8.773, 3.634, 12.252], [7.882, 5.614, 7.322], [3.874, 9.891, 6.346], [2.011, 6.292, 8.811], [0.317, 7.32, 12.279], [6.361, 6.239, 9.978], [5.508, 2.968, 6.179], [2.492, 5.837, 11.93], [10.183, 0.298, 5.712], [0.75, 9.684, 6.275], [4.953, 0.424, 5.644], [7.566, 7.236, 9.62], [9.308, 1.839, 7.66], [2.261, 4.415, 11.154], [10.022, 10.193, 9.832], [3.567, 3.545, 11.418], [0.666, 5.363, 5.203], [6.073, 1.426, 6.326], [3.725, 6.947, 6.509], [9.153, 5.271, 6.477], [5.13, 4.514, 8.317], [2.107, 4.852, 9.558], [9.968, 3.052, 11.409], [10.303, 4.247, 6.018], [4.221, 5.457, 6.051], [9.85, 3.238, 9.786], [1.032, 0.1, 9.318], [7.645, 0.558, 10.735], [6.305, 4.71, 9.402], [3.804, 10.355, 7.91], [9.98, 1.416, 11.733], [2.442, 7.147, 5.573], [4.506, 8.368, 6.271], [0.769, 9.697, 7.908], [0.193, 8.203, 5.809], [6.539, 9.846, 10.888], [6.348, 7.443, 14.784], [7.91, 7.113, 7.972], [4.909, 0.551, 8.86], [2.76, 8.396, 12.117], [7.689, 4.542, 8.543], [4.469, 1.885, 9.682], [3.37, 6.848, 8.105], [3.702, 0.203, 12.887], [8.921, 7.043, 10.534], [9.161, 0.169, 11.106], [0.89, 6.516, 23.358], [0.882, 2.514, 21.79], [0.89, 5.04, 21.974], [4.388, 1.262, 23.371], [2.558, 8.984, 20.072], [4.452, 3.827, 15.908], [2.64, 5.366, 23.79], [0.82, 8.143, 19.506], [7.247, 8.296, 17.66], [9.135, 9.335, 12.108], [6.137, 3.926, 22.264], [6.14, 0.114, 23.797], [0.886, 1.259, 23.37], [7.886, 10.293, 21.976], [5.789, 3.768, 20.113], [1.544, 7.695, 15.503], [7.066, 6.021, 19.229], [9.377, 3.476, 15.097], [2.688, 6.352, 16.502], [4.341, 2.158, 19.72], [7.888, 6.515, 23.361], [4.385, 7.763, 21.783], [0.888, 10.294, 21.969], [1.101, 2.497, 19.702], [2.637, 2.556, 23.745], [7.883, 2.516, 21.785], [2.722, 3.014, 15.362], [9.862, 0.054, 14.137], [6.14, 7.805, 23.738], [7.887, 1.264, 23.369], [4.389, 10.29, 21.982], [2.638, 3.924, 22.269], [9.744, 3.588, 20.216], [5.59, 2.042, 12.286], [3.571, 4.775, 17.532], [5.933, 2.398, 15.147], [6.138, 9.177, 22.266], [9.637, 9.18, 22.255], [8.214, 2.295, 19.605], [5.169, 5.114, 18.785], [0.713, 2.438, 17.689], [4.389, 6.51, 23.366], [2.632, 7.808, 23.736], [9.63, 2.56, 23.747], [7.884, 7.765, 21.776], [5.792, 8.477, 16.421], [0.856, 5.26, 16.28], [9.639, 5.371, 23.788], [4.387, 5.039, 21.975], [9.855, 1.124, 19.41], [9.638, 7.811, 23.726], [4.348, 8.506, 19.288], [4.385, 2.512, 21.785], [2.637, 9.176, 22.261], [6.151, 8.869, 20.144], [4.289, 6.607, 19.55], [2.629, 1.177, 19.587], [9.523, 8.855, 20.17], [7.849, 7.864, 19.55], [9.639, 0.116, 23.786], [6.138, 5.364, 23.789], [5.023, 9.968, 17.886], [8.202, 3.507, 18.056], [8.073, 5.382, 17.586], [2.633, 0.114, 23.789], [6.98, 4.98, 14.116], [7.888, 5.043, 21.973], [0.89, 7.765, 21.772], [6.135, 2.557, 23.74], [9.636, 3.928, 22.27], [4.753, 2.556, 17.693], [4.174, 7.667, 17.211], [7.846, 3.117, 14.041], [9.545, 9.199, 15.473], [8.631, 6.375, 15.754], [0.831, 3.322, 15.89], [10.047, 8.037, 8.697], [6.308, 1.344, 19.372], [0.317, 9.276, 17.85], [2.75, 3.661, 20.111], [1.536, 6.996, 18.139], [10.038, 0.573, 17.402], [0.152, 1.201, 15.502], [8.097, 0.866, 17.357], [6.081, 1.061, 17.248], [3.869, 5.537, 15.061], [6.163, 5.095, 16.966], [9.408, 6.841, 18.369], [4.608, 6.625, 13.321], [10.4, 7.576, 16.495], [5.599, 0.567, 13.641], [8.046, 1.012, 13.815], [5.771, 10.258, 15.48]]}, "structure_after_r2SCAN": {"cell_angstrom": [10.5, 10.5, 29.0], "elements": "O Si O O O Si Si Si Si O O Si O O Si O O Si O O O Si O O O O O Si Si Si O O O O O Si O Si O Si O O O Si Si O O O Si Si O O Si O Si O O O O O O Si O O Si O O O O O O Si Hf O O Hf O Hf O Hf O O Hf O Hf O O O O O Hf Hf Hf O O Hf O O O Hf O Hf O Hf O O O O Hf Hf Hf Hf O Hf O O O Hf O O O O O Hf O Hf O O O O Hf O O O O Hf O O O O O Hf O O Zr O O Zr Na O O O O Zr O O Zr O O O Na Zr Zr O O", "tags": "000101101000011110101101111000110100010111000001100111101000011001010111222211211122221111112221221122221111221112222112212122111112211121222211111111111111111111111", "positions_angstrom": [[9.705, 2.914, 5.285], [5.353, 4.503, 6.696], [2.316, 9.972, 5.81], [6.074, 3.725, 10.602], [0.91, 6.389, 7.626], [9.195, 7.61, 12.008], [7.382, 6.31, 14.329], [0.956, 6.766, 6.026], [1.7, 7.22, 11.614], [6.154, 0.969, 7.891], [7.594, 1.298, 5.723], [10.492, 2.656, 8.435], [0.578, 3.699, 7.34], [7.146, 8.729, 9.871], [4.872, 2.689, 10.974], [1.496, 7.323, 9.961], [2.006, 10.314, 10.536], [9.18, 1.547, 6.062], [5.132, 10.048, 10.061], [6.654, 5.392, 6.316], [0.927, 3.635, 11.692], [2.297, 9.992, 12.216], [1.204, 1.643, 8.813], [0.919, 10.163, 12.997], [8.222, 6.972, 13.056], [6.175, 9.465, 12.388], [8.718, 3.626, 12.17], [7.882, 5.614, 7.322], [3.874, 9.891, 6.346], [2.011, 6.292, 8.811], [0.233, 7.243, 12.249], [6.325, 6.231, 9.958], [5.508, 2.968, 6.179], [2.444, 5.811, 11.903], [10.183, 0.298, 5.712], [0.75, 9.684, 6.275], [4.953, 0.424, 5.644], [7.519, 7.239, 9.601], [9.308, 1.839, 7.66], [2.236, 4.386, 11.133], [9.969, 10.192, 9.78], [3.554, 3.533, 11.394], [0.666, 5.363, 5.203], [6.073, 1.426, 6.326], [3.725, 6.947, 6.509], [9.153, 5.271, 6.477], [5.13, 4.514, 8.317], [2.11, 4.84, 9.532], [9.931, 3.049, 11.366], [10.303, 4.247, 6.018], [4.221, 5.457, 6.051], [9.845, 3.292, 9.744], [0.994, 0.1, 9.321], [7.589, 0.521, 10.692], [6.305, 4.698, 9.407], [3.804, 10.355, 7.91], [9.938, 1.415, 11.634], [2.442, 7.147, 5.573], [4.506, 8.368, 6.271], [0.769, 9.697, 7.908], [0.193, 8.203, 5.809], [6.485, 9.818, 10.889], [6.146, 7.309, 14.622], [7.91, 7.113, 7.972], [4.909, 0.551, 8.86], [2.675, 8.37, 12.12], [7.689, 4.542, 8.543], [4.433, 1.91, 9.606], [3.37, 6.848, 8.105], [3.581, 0.189, 12.866], [8.88, 7.031, 10.477], [9.106, 0.154, 11.066], [0.605, 6.267, 23.19], [0.597, 2.265, 21.622], [0.605, 4.79, 21.806], [4.103, 1.013, 23.202], [2.274, 8.708, 19.894], [4.201, 3.638, 15.731], [2.355, 5.117, 23.622], [0.532, 7.856, 19.351], [6.99, 8.005, 17.513], [9.063, 9.279, 12.012], [5.853, 3.676, 22.096], [5.855, -0.135, 23.629], [0.602, 1.01, 23.202], [7.601, 10.044, 21.808], [5.527, 3.521, 19.961], [1.296, 7.478, 15.289], [6.842, 5.724, 19.052], [9.126, 3.324, 15.006], [2.468, 6.174, 16.313], [4.041, 1.925, 19.576], [7.604, 6.266, 23.193], [4.1, 7.514, 21.615], [0.603, 10.045, 21.801], [0.83, 2.308, 19.556], [2.352, 2.307, 23.576], [7.598, 2.267, 21.616], [2.483, 2.792, 15.187], [9.671, -0.112, 14.067], [5.856, 7.556, 23.57], [7.603, 1.015, 23.2], [4.104, 10.041, 21.813], [2.353, 3.675, 22.1], [9.456, 3.386, 20.032], [5.569, 1.925, 12.163], [3.322, 4.575, 17.324], [5.748, 2.26, 14.926], [5.853, 8.928, 22.098], [9.352, 8.931, 22.086], [7.95, 2.072, 19.489], [4.951, 4.839, 18.59], [0.427, 2.282, 17.564], [4.104, 6.261, 23.197], [2.347, 7.559, 23.567], [9.346, 2.311, 23.578], [7.599, 7.516, 21.608], [5.567, 8.304, 16.286], [0.612, 5.068, 16.102], [9.354, 5.122, 23.62], [4.103, 4.79, 21.807], [9.604, 0.911, 19.297], [9.354, 7.562, 23.557], [4.08, 8.265, 19.127], [4.1, 2.263, 21.617], [2.352, 8.927, 22.092], [5.888, 8.61, 19.969], [4.104, 6.368, 19.318], [2.332, 0.961, 19.386], [9.242, 8.603, 19.989], [7.576, 7.584, 19.415], [9.355, -0.133, 23.618], [5.854, 5.115, 23.621], [4.789, 9.758, 17.741], [7.851, 3.226, 17.893], [7.844, 5.117, 17.417], [2.349, -0.135, 23.621], [6.791, 4.893, 13.841], [7.603, 4.794, 21.805], [0.606, 7.516, 21.604], [5.85, 2.308, 23.571], [9.352, 3.678, 22.101], [4.535, 2.382, 17.551], [3.919, 7.497, 17.006], [7.652, 3.016, 13.878], [9.316, 8.953, 15.259], [8.403, 6.173, 15.599], [0.609, 3.13, 15.767], [10.045, 8.036, 8.739], [6.044, 1.11, 19.241], [0.039, 9.028, 17.695], [2.493, 3.44, 19.926], [1.291, 6.795, 17.919], [9.814, 0.361, 17.333], [-0.07, 1.012, 15.438], [7.877, 0.599, 17.238], [5.877, 0.866, 17.187], [3.638, 5.331, 14.858], [5.94, 4.865, 16.753], [9.179, 6.568, 18.216], [4.522, 6.436, 13.207], [10.182, 7.339, 16.344], [5.488, 0.494, 13.618], [7.915, 0.912, 13.656], [5.668, 10.105, 15.383]]}, "run_times": ["melt and quench of 2 cells with the learned potential PET-MAD, 64 runs (165 atoms): 2,110 to 6,546 s each on 4 vCPUs (AMD EPYC, Intel Xeon).", "r²SCAN relaxation, 128 runs (165 atoms): 109 to 1,124 s each on 16 vCPUs (AMD EPYC, Intel Xeon).", "HSE06 single point, 4 runs (165 atoms): 453 to 757 s each on 16 vCPUs (AMD EPYC)."]}